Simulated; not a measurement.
{"formula": "Ba3PbCl8", "space_group": "I4/mmm", "property": "orbital make-up of the electronic states", "method": {"name": "r²SCAN+rVV10, with Löwdin's projections of the states", "program": "our DFT code", "known_error": "In our tests on 61 crystals, our DFT code and VASP agreed within 0.05 eV on a centre and 1 point on a share nine times in ten, but another choice of orbitals often changes a share by 10 to 60% of itself, and typically moves a centre by 0.1 eV, or by 0.3 for an early metal's d and 0.7 for a metal's p."}, "notes": ["Our DFT code projects the states on free atoms' orbitals, made orthogonal by Löwdin's method, and our own script averages over energy, so counts and shares are approximate.", "A shell's centre is the mean energy of the middle 80% of its filled states, over all its element's atoms, and its marks are the means around their 10% and 90% points. Its count includes its share of the bonds, so a formally empty shell has one too.", "Energies are from the valence-band top, and states are counted down to −17 eV. A shell may have gaps between its marks, so its centre is a mean and needn't be a level. Weight in a distant band can pull a mark far out, and the centre too.", "The shares of the highest filled and the lowest empty state are means over any states that are degenerate with them. Those within 0.3 eV can differ, since a flatter band nearby can outweigh that state.", "The rest of the states lies in shells that aren't named, such as most elements' outer s, or in no orbital, as between the atoms. Most metals' empty p shells aren't projected on, so their neighbours' counts and shares take in part of that weight.", "The empty d shell of Ba is projected on for the shares, and not for the counts.", "The d shell of Ba is wide enough to take in part of the neighbours' states, so its weight in the filled states can be too high.", "These states are calculated without spin–orbit coupling, which would split Ba 5p and Pb 6p.", "The remaining notes are on the crystal's structure and ground state.", "Without spin–orbit coupling, the gap in r²SCAN+rVV10 of a halide of Tl or Pb is typically about 10% too narrow.", "With spin–orbit coupling a gap in r²SCAN+rVV10 is usually too narrow, so it needn't be nearer the real one than the gap without."], "values": {"filled_shells": {"Ba 5p": {"electrons_per_atom": 6.0, "centre_eV": -10.42, "lower_mark_eV": -10.8, "upper_mark_eV": -10.2}, "Pb 6s": {"electrons_per_atom": 2.0, "centre_eV": -5.64, "lower_mark_eV": -6.4, "upper_mark_eV": -0.4}, "Pb 6p": {"electrons_per_atom": 1.2, "centre_eV": null, "lower_mark_eV": null, "upper_mark_eV": -1.5}, "Cl 3p": {"electrons_per_atom": 5.7, "centre_eV": -1.16, "lower_mark_eV": -2.2, "upper_mark_eV": -0.4}}, "shares_within_0.3_eV_of_the_valence_band_top_percent": {"Cl 3p": 89, "Pb 6s": 9, "Ba 5d": 1, "the rest": 1}, "shares_within_0.3_eV_of_the_conduction_band_bottom_percent": {"Pb 6p": 60, "Ba 5d": 21, "Cl 3p": 7, "the rest": 13}, "shares_of_the_highest_filled_state_percent": {"Cl 3p": 84, "Pb 6s": 16, "the rest": 1}, "shares_of_the_lowest_empty_state_percent": {"Pb 6p": 58, "Ba 5d": 26, "Cl 3p": 4, "the rest": 12}}, "structure": {"cell": {"a": 7.208, "c": 14.403}, "sites": [["Ba", "2a", 0, 0, 0], ["Ba", "4d", 0, 0.5, 0.25], ["Pb", "2b", 0, 0, 0.5], ["Cl", "16m", 0.2442, 0.2442, 0.3776]], "relaxed_in": "r²SCAN+rVV10", "starting_structure": "a calculated one, made by putting other elements into a structure from the Materials Project or the Crystallography Open Database and relaxing it with the learned potential PET-OMat"}, "ground_state": {"method": "r²SCAN+rVV10", "program": "our DFT code", "energy_above_hull_meV_per_atom": 26, "magnetic_order": "none"}, "notes_on_the_results": {"notes": ["Part of Pb 6p lies far down, among the s bands, which pull its lower mark down to −13.6 eV, and can pull its centre too, which comes out at −3.83 eV, so neither is given as a value.", "The highest energy at which Ba 5p holds most of the states is −10.07 eV, and the next band begins 3.75 eV above that."]}, "run_times": {"this_property": ["Our DFT code, r²SCAN+rVV10 single point with density of states, 2 runs (12 atoms, 4×4×4 k-mesh, 9×9×9 k-mesh for the density of states): 23 to 32 s each on 16 vCPUs (Intel Xeon).", "Of these, the runs added for the analysis of the shells (methods run: r²SCAN+rVV10) used 6.1 vCPU-minutes.", "Of these, the runs added for the analysis of the band edges (methods run: r²SCAN+rVV10) used 8.5 vCPU-minutes.", "A calculation may also rest on runs that weren't added for it."]}}